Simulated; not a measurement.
{"formula": "Bi2Ti2O7", "space_group": "C2/m", "property": "point defect", "of": {"defect": "interstitial Bi"}, "method": {"name": "r²SCAN supercell at one k-point, searched from several starting structures in PBEsol, corrected for its size, and set against HSE06's band edges", "program": "VASP 6.6.1, with our DFT code for the band edges and the permittivity, and pydefect 0.10.1 for the correction", "known_error": "This sort of defect wasn't checked systematically, but donors' levels deeper than 0.1 eV were 0.4 eV from measured ones on average, and anion vacancies' 0.6 eV; formation energies were 0.5 eV off for Schottky and Frenkel pairs, nearly all in halides, and a like calculation of neutral oxygen vacancies was 0.8 eV off."}, "notes": ["Charges from +3 to −1 were calculated, in a supercell of 66 atoms whose images lie 9.7 Å apart. There, at one mean-value k-point, away from Γ, VASP relaxed 19 defect structures with PBEsol, and then, with r²SCAN, the best at each charge that the defect held. A relaxation stops, often at its first step in the second functional, once it is predicted to gain under 4 meV more in the first or 8 meV in the second, and that gain is counted. One that runs out of steps may have up to 50 meV left. The size correction (after Kumagai and Oba) uses a static permittivity of 14 to 42 by axis.", "The band edges are HSE06's, by our DFT code, 3.9 eV apart. Aligned by the mean electrostatic potential, HSE06's valence-band top lies 0.40 eV below r²SCAN's, and its conduction-band bottom 0.36 eV above r²SCAN's, whose gap is 3.10 eV with the supercell's settings. These values leave out spin–orbit coupling, which narrows the ground state's gap by 0.32 eV. Unless it is said below, a deep level stays put while those edges move, so its depth changes by that edge's shift.", "Each charge's spin was chosen at a k-point that splits degenerate levels, and in PBEsol unless another came close there, so a higher one may be the true one. Only its likeliest places were calculated, so a lower one may have been missed. Only the nearest neighbours are listed, so longer bonds may be left out.", "The remaining notes are on the crystal's structure and ground state.", "With spin–orbit coupling a gap in r²SCAN is usually too narrow, so it needn't be nearer the real one than the gap without."], "caution": "Some of these results are doubtful; see the notes after them.", "structure": {"cell": {"a": 7.598, "b": 8.203, "c": 5.18, "beta": 96.2}, "sites": [["Bi", "4g", 0, 0.2845, 0], ["Ti", "4i", 0.2391, 0, 0.4594], ["O", "2c", 0, 0, 0.5], ["O", "4i", 0.3922, 0, 0.7719], ["O", "8j", 0.2254, 0.3279, 0.7408]], "relaxed_in": "r²SCAN", "starting_structure": "a calculated one from the Alexandria database"}, "values": {"stable_charges": null, "transition_levels": null, "formation_energy_with_fermi_level_at_valence_band_top_eV": null, "formation_energy_with_fermi_level_in_mid_gap_eV": null}, "ground_state": {"method": "r²SCAN", "program": "our DFT code", "energy_above_hull_meV_per_atom": 47, "magnetic_order": "none"}, "notes_on_the_results": {"notes": ["The defect's levels aren't settled, since at a charge of +2, +1 and −1 the whole cell rearranged. Started from the same rearrangement, the perfect supercell gains nothing that matters in PBEsol, so the rearrangement is the defect's own, and reaches too far for this cell.", "The study goes on without counting those runs of the defect, so none of the numbers below is settled. As the Fermi level rises through the gap, the defect's charge goes from +3 to −1. (+3/−1) isn't settled: at a charge of +2, a state that holds its electron may be missing. Whatever that state's energy, the charges +3 and +1 cross 2.90 eV above the valence-band top and 0.96 eV below the conduction-band bottom. The charge of −1 may not be stable at all, since the state at a charge of +2 may lie lower.", "At a charge of +3, it has 6 O at 2.22 to 2.64 Å, and one Bi atom has moved 0.9 Å away from it. At a charge of −1, it has 1 O at 2.18 Å, and one O atom has moved 1.3 Å away from it.", "Formation energy, not settled: 2.19 eV with the Fermi level in mid-gap (−3.60 eV at the valence-band top and 3.60 eV at the conduction-band bottom), under the conditions of growth that favour the defect most, with a chemical potential, counted from the element at 0 K, of 0.00 eV for Bi, in equilibrium with elemental Bi. Under the conditions that favour it least, it costs 1.72 eV more. Where the energy is below zero, the defect would form until it had moved the Fermi level. These energies put the crystal 47 meV per atom above its competing phases of other formulas, so it is taken as level with them, which narrows the chemical potentials' range or fixes them.", "At a charge of −1 the defect can capture a hole from the valence-band top, which frees 2.70 eV. Its luminescence isn't settled, since its levels aren't, so these numbers are only for information. The atoms then move, by 4.9 amu^½ Å in mass-weighted distance, and give 0.71 eV to phonons, so the emission peaks at 1.99 eV. Of that relaxation, 0.27 eV is the correction for the cell's size, mostly for the ions' polarisation beyond it. The motion and its forces are only those within the cell. By the forces that set off that motion, the phonons' mean energy is 44 meV, and so the Huang–Rhys factor is 16. That makes the band 0.42 eV wide at half its height in the cold, and 0.50 eV at 300 K. The two states' parabolas cross 1.4 eV up, which is the classical barrier to capture without light. Any error in HSE06's gap passes into these energies. This capture is at the level (0/−1), 2.70 eV above the valence-band top and 1.16 eV below the conduction-band bottom. That isn't among the levels above, since the state at a charge of 0 misses being stable by 0.07 eV where it comes nearest. In that state, with one unpaired electron and 53% of the atoms' spin on one Bi, it has 1 O at 2.14 Å, and one O atom has moved 1.3 Å away from it.", "At a charge of +3, +2, +1 and −1 at least one starting structure didn't settle, or rearranged the whole cell, and is left out. The search stops at a charge of +3, though the defect has more electrons to lose. So a level may be missing, and the formation energy too high where the Fermi level is low. Not every starting structure settled in the search for a distortion that traps an electron at a charge of +3, so a lower state at a charge of +2 may have been missed.", "These further numbers aren't settled. States at a charge of +2, +1 and −1 aren't counted, since the whole cell rearranged. If they are counted, then by r²SCAN's own states, at +3, +2, +1, 0 and −1, (+3/+2) lies 1.71 eV above the valence-band top, (+2/+1) lies 1.72 eV above the valence-band top and (+1/−1) lies 0.73 eV below the conduction-band bottom. The formation energy in mid-gap is then 1.77 eV, under the conditions of growth that favour the defect most.", "The remaining notes are on the crystal's structure and ground state.", "Another structure of this formula, one from the Materials Project in space group Pna2_1, lies 29 meV per atom below the crystal.", "Without spin–orbit coupling, a wide gap in r²SCAN of an oxide of Bi is typically within about 10% of the measured edge of absorption."]}, "run_times": {"this_property": ["Our DFT code, r²SCAN single point (11 atoms, 54 k-points): 7 s on 4 vCPUs (AMD EPYC).", "Our DFT code, HSE06 single point with band energies (11 atoms, 36 k-points, bands at 4 k-points): 45 s on 16 vCPUs (AMD EPYC).", "Our DFT code, r²SCAN single point with band energies (11 atoms, 128 k-points, bands at 4 k-points): 8 s on 4 vCPUs (AMD EPYC).", "Our DFT code, r²SCAN DFPT Γ-point phonons, permittivity and Born charges with their ground state (11 atoms, 54 k-points, further k-points of its own for the field's response): 20 s on 16 vCPUs (AMD EPYC).", "pydefect, finite-size charge corrections, 30 runs: 2 to 9 s each on 4 vCPUs (AMD EPYC), summing to 1.7 min.", "Its runs, timed or not, include those on the perfect crystal, and any on an element, but not those behind its hull of competing phases."]}}